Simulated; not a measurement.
{"step": "RuH(PF2)(PF3)* → RuH(PF3)* + PF2*", "face": "Ru(0001)", "about": "Part of a network of reactions for the thermal atomic layer deposition of Ru on itself. The slab was cut from the crystal at rev-vdW-DF2's lattice (a = 2.711, c = 4.276 Å), and is 6.4 Å thick, with its lowest 50% of atoms held. In rev-vdW-DF2's tests of this slab with Cl, CO and an adatom, a finer k-mesh than the energies' moved an energy of adsorption by up to 0.01 eV (0.5%), a wider cell (where the site was the same) by 0.01 eV (0.6%), and more held layers by 0.07 eV (3.3%), where the percentages are of those energies' mean size.", "method": "Plane-wave PAW DFT in our DFT code. rev-vdW-DF2 made the structures and vibrations, from starts that learned potentials proposed, and r²SCAN+rVV10, optB88-vdW and RPBE are single points on those structures. optB88-vdW is close kin to rev-vdW-DF2, so their agreement shows little, and RPBE has no dispersion, so it binds large fragments too weakly. A star marks what is adsorbed. Each fragment is alone in its cell on a clean face, where a film that grows is crowded and rough. Energies are electronic, with no zero-point energy unless they say so. The slab is Ru64, with its lowest 32 atoms held, in a cell of 1.02 nm² by 25 Å, with a dipole correction. Its k-mesh is 2×2 shifted for structures and 3×3 shifted for energies, which are extrapolated from a Gaussian smearing of 0.2 eV. Each energy had a search for lower electronic states. rev-vdW-DF2's also tested for a magnet, and the other methods have spin only where it found one. Wavenumbers are with the slab held still, so by the reduced mass the stretch of a bond to one of its atoms is too low, by up to about half where that atom is much the lighter. Reactants and products are each at their lowest found, and apart, from runs that aren't among those timed here. Atoms count as bonded within 1.22 times the sum of their covalent radii plus 0.1 Å, and hollows of different stacking aren't told apart.", "search": "The learned potential PET-MAD began 18 scans and 40 guesses with the bonds half made, and refined the lowest, which it also tried at 24 other places. Another learned potential climbed from 32 copies of the lowest tops. DFT tried 3 of the lowest paths, and a lower one may exist. Moves between sites and conformers are taken to be faster than the step. One calculator jumped between all these structures, which is the likely cause of any warning on its trajectory's energy.", "known_errors": ["Against 15 barriers of small molecules on Ru, Rh, Ir and NiAl, derived from measurements (three are those of functionals that match molecular beams, one of them RPBE), the mean absolute error was 0.41 eV (46% of the mean size) in rev-vdW-DF2, 0.50 (55%) in r²SCAN+rVV10, 0.35 (39%) in optB88-vdW and 0.16 (18%) in RPBE. On average rev-vdW-DF2 put the 7 from the gas 0.56 eV (77%) too low, the 5 splittings on the surface 0.29 eV (31%) too low and the 3 recombinations 0.28 eV (22%) too high. In rev-vdW-DF2, 29 differences between them of over 0.2 eV (0.87 on average) were 58% off, and 86% had the right sign. So rev-vdW-DF2 missed our pass mark (0.2 eV and 25%, with differences under 50% off and 85% right in sign). RPBE met it. Trends between faces are barely tested. No measured case had a halogen, a precursor or a large ligand, or was on Mo or a silicide.", "In all 26 whole reactions that were checked against tabulated enthalpies (of metal halides, carbonyls and RuO₄), all four methods put the way from the gaseous precursor to the film too far uphill, by a mean 1.6 to 1.9 eV a molecule (47% to 57% of the mean size). Their spread doesn't show this error, and how it's shared among the steps is unknown.", "A random 162 steps were searched again on PET-MAD alone, about three times as hard and from another seed. In rev-vdW-DF2 its top was over 0.1 eV lower (about 14% of a typical barrier) in 24, and that much higher in 11. Only 10 of the lower ones were converged saddles that lead to the products, and those were at most 0.5 eV lower.", "As a test of the program alone, VASP made r²SCAN+rVV10 single points on the same structures for 1099 steps of smaller fragments without spin. Its barriers differed from our DFT code's by a mean 0.004 eV (0.6% of their mean size), and by at most 0.03."], "outcome": "The top is a saddle that was converged on DFT's forces, with a negative curvature along its mode. DFT relaxations from its two sides gave the structures before and after it. Those could stop at 0.05 eV/Å, so either may be a shelf and no true minimum.", "top_above_the_reactants_eV": {"rev-vdW-DF2": 0.71, "r²SCAN+rVV10": 0.73, "optB88-vdW": 0.72, "RPBE": 0.79, "range": "0.08 eV, 11% of their mean size (0.02 eV without RPBE)"}, "reaction_energy_eV": {"rev-vdW-DF2": -0.09, "r²SCAN+rVV10": -0.21, "optB88-vdW": -0.04, "RPBE": 0.15, "range": "0.36 eV, 294% of their mean size (0.17 eV without RPBE)", "signs": "differ, but only by RPBE's"}, "rates": {"about": "By transition-state theory, at kT/h over the highest in free energy of the top and the two sides, with no tunnelling, diffusion or count of equivalent paths. Where two fragments meet, a constant is per site, and is to be multiplied by both coverages. The adsorbate's atoms vibrate harmonically on a rigid slab, with imaginary modes and those under 50 cm⁻¹ raised to that, which understates the entropy of what is loosely bound.", "°C": [200, 300, 400], "forward": {"rev-vdW-DF2_zero_point_change_to_the_top_eV": -0.03, "rev-vdW-DF2_prefactor_over_the_top_at_300_°C_per_s": "5.7e+12", "log10_rate_constant_per_s": {"rev-vdW-DF2": [5.5, 6.8, 7.7], "r²SCAN+rVV10": [5.3, 6.6, 7.6], "optB88-vdW": [5.4, 6.7, 7.6], "RPBE": [4.7, 6.1, 7.1], "range": [0.8, 0.7, 0.6], "range_without_RPBE": [0.2, 0.2, 0.1]}}, "backward": {"rev-vdW-DF2_zero_point_change_to_the_top_eV": -0.01, "rev-vdW-DF2_prefactor_over_the_top_at_300_°C_per_s": "5.9e+12", "log10_rate_constant_per_s": {"rev-vdW-DF2": [4.4, 5.9, 6.9], "r²SCAN+rVV10": [2.9, 4.6, 5.8], "optB88-vdW": [4.7, 6.2, 7.2], "RPBE": [6.1, 7.3, 8.1], "range": [3.2, 2.7, 2.3], "range_without_RPBE": [1.8, 1.6, 1.4]}}}, "in_rev-vdW-DF2": {"apart": {"RuH(PF2)(PF3)*": "Ru to 3 Ru; P to 2 Ru; H to 1 Ru", "RuH(PF3)*": "Ru to 3 Ru; P to 1 Ru; H to 1 Ru", "PF2*": "P to 3 Ru"}, "along_the_path": {"before": {"eV_against_the_top_on_the_structures_mesh": -0.3, "parting_Ru1–P7_Å": 2.92, "bonded": "Ru to 3 Ru; P to 2 Ru; H to 1 Ru"}, "top": {"eV_against_the_top_on_the_structures_mesh": 0.0, "parting_Ru1–P7_Å": 3.16, "bonded": "Ru to 3 Ru; P to 2 Ru; H to 1 Ru"}, "after": {"eV_against_the_top_on_the_structures_mesh": -0.02, "parting_Ru1–P7_Å": 3.36, "bonded": "Ru to 3 Ru; P to 3 Ru; H to 1 Ru"}}, "at_the_top": {"bonds_to_the_slab_Å": {"Ru1–Ru(s)": [2.33, 2.59, 2.63], "P7–Ru(s)": [2.25, 2.27], "H9–Ru(s)": [1.76]}, "own_bonds_Å": {"Ru1–P3": 2.24, "F2–P3": 1.58, "P3–F4": 1.58, "P3–F5": 1.58, "F6–P7": 1.61, "P7–F8": 1.61, "Ru1–H9": 1.83}, "bader_charge_e": -0.34, "bader_charges_e": {"Ru1": 0.1, "F2": -0.79, "P3": 2.34, "F4": -0.8, "F5": -0.8, "F6": -0.8, "P7": 1.43, "F8": -0.8, "H9": -0.22}, "work_function_eV": {"clean": 5.3, "with_it": 5.52}, "d_band_centre_of_the_bonded_atoms_when_clean_eV": -1.46, "largest_move_of_a_slab_atom_Å": 0.14, "wavenumbers_cm-1": "22i 29 38 52 64 84 118 138 146 149 159 181 224 235 269 290 331 343 403 474 732 764 796 807 823 951 1386", "structure_Å": "Ru1 0.00 0.00 1.94; F2 -1.42 -0.08 4.92; P3 -1.65 -0.43 3.40; F4 -2.06 -1.95 3.58; F5 -3.11 0.15 3.26; F6 0.60 3.65 2.96; P7 -0.47 3.12 1.89; F8 -1.56 2.74 3.01; H9 1.72 -0.62 1.79; Ru(s) 1.67 -0.52 0.03; Ru(s) 0.24 1.89 0.12; Ru(s) -1.25 -0.57 0.05; Ru(s) -1.15 4.25 0.07"}}, "doubts": ["Some of these results are doubtful; see the notes after them."], "notes_on_the_results": {"doubts": ["RuH(PF3)* has a ligand that touches its Ru only by another atom than the usual P, which is 3.30 Å away.", "RuH(PF3)* is 0.31 eV higher in rev-vdW-DF2 in the lowest pose found with no bond past the usual limit."]}, "run_times": ["a search for a fragment's poses with the learned potential PET-MAD (73 atoms): 841 s on 16 vCPUs (Intel Xeon).", "a search for a step's saddles with the learned potential PET-MAD (73 atoms): 2,143 s on 16 vCPUs (Intel Xeon).", "rev-vdW-DF2 search for a saddle and its ends in our DFT code, with the learned potential PET-MAD choosing the steps, 2 runs (73 atoms): 736 to 6,461 s each on 16 vCPUs (Intel Xeon).", "rev-vdW-DF2 relaxation of a slab in our DFT code (64 atoms): 29 s on 16 vCPUs (AMD EPYC).", "rev-vdW-DF2 single point on a slab in our DFT code, with a search for lower electronic states, 3 runs (64 to 73 atoms): 18 to 337 s each on 16 vCPUs (AMD EPYC).", "r²SCAN+rVV10 single point on a slab in our DFT code, with a search for lower electronic states, 2 runs (64 to 73 atoms): 115 to 172 s each on 16 vCPUs (AMD EPYC).", "optB88-vdW single point on a slab in our DFT code, with a search for lower electronic states, 2 runs (64 to 73 atoms): 35 to 75 s each on 16 vCPUs (AMD EPYC, Intel Xeon).", "RPBE single point on a slab in our DFT code, with a search for lower electronic states, 2 runs (64 to 73 atoms): 31 to 175 s each on 16 vCPUs (AMD EPYC, Intel Xeon).", "searches for saddles and their ends with a learned potential, and not DFT (73 atoms): 27 s on one shared H100.", "rev-vdW-DF2 force constants of an adsorbate by finite differences in our DFT code, 2 runs (73 atoms): 380 to 646 s each on 16 vCPUs (AMD EPYC, Intel Xeon)."]}